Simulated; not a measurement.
{"formula": "Nb12IrAu3", "space_group": "Pmmm", "property": "relaxed structure and formation energy", "method": {"name": "r²SCAN", "program": "our DFT code", "known_error": "On alloys and other crystals with few anions or none in our tests, it missed measured formation enthalpies by 0.05 eV per atom and volumes by 1.5% on average. Its competing phases and elements may have used any of our builds. Put on one zero, their energies agreed within 0.13 meV per atom in nine of ten, but about one magnetic run in fifty ended in another state."}, "notes": ["A learned potential took the relaxation's first steps, and DFT finished it. No distortion of lower symmetry was looked for, except any that an order of spins or orbitals brings, so the crystal may be unstable against one.", "The values with spin–orbit coupling rest on a further run, with no atom moved. All the others leave it out. In our tests on six compounds, our DFT code and VASP differed by 0.01 eV per atom on average in the coupling's effect on the formation energy.", "The hull is built from a list of measured and predicted phases of these elements, in the same method. Most of those were relaxed by a learned potential and then loosely by DFT, which in a few left the potential's cell as it was.", "In our tests the cohesive energies of 22 transition metals missed by 0.4 eV per atom on average, and a compound carries its elements' errors in proportion.", "The states at the Fermi level are averaged over about 0.1 eV.", "A label such as Nb1 counts that element's sites, in the structure's order.", "The formation energy is relative to bcc Nb, fcc Ir and fcc Au.", "Our list of phases has no other structure of this formula, so none was compared.", "The relaxed crystal is itself among the listed phases, one from the Materials Project."], "values": {"formation_energy_eV_per_atom": -0.218, "energy_above_hull_meV_per_atom": 5, "cohesive_energy_eV_per_atom": 6.13, "band_gap_eV": 0.0, "states_at_fermi_level_per_eV_per_atom": 1.24, "unenhanced_sommerfeld_coefficient_mJ_per_K2_per_mol_of_atoms": 2.93, "density_g_per_cm3": 11.21, "volume_Å3_per_atom": 17.58, "magnetic_order": "none", "formation_energy_with_spin_orbit_eV_per_atom": -0.246, "band_gap_with_spin_orbit_eV": 0.0, "states_at_fermi_level_with_spin_orbit_per_eV_per_atom": 1.23, "dimensions_of_bonding": 3, "is_polar": false, "nearest_neighbours_Å": {"Nb–Nb": 2.52, "Nb–Ir": 2.86, "Nb–Au": 2.91}, "neighbours": {"Nb1 and Nb3": "10 Nb (2 at 2.52 to 2.65 and 8 at 3.15 to 3.18 Å), 2 Ir at 2.89 Å and 2 Au at 2.91 to 2.92 Å", "Nb2 and Nb4": "10 Nb (2 at 2.59 to 2.63 and 8 at 3.19 to 3.23 Å) and 4 Au at 2.91 to 2.92 Å", "Nb5": "10 Nb (2 at 2.56 to 2.64 and 8 at 3.15 to 3.23 Å), 1 Ir at 2.86 Å and 3 Au (2 at 2.91 and 1 at 2.94 Å)", "Ir": "12 Nb (4 at 2.86 and 8 at 2.89 Å) [icosahedron]", "Au1 and Au2": "12 Nb at 2.91 to 2.94 Å [icosahedron]"}, "lowest_mixture_of_other_formulas": [{"formula": "Nb13Au3", "space_group": "Pmmm", "share_of_atoms": 0.529, "formation_energy_eV_per_atom": -0.11, "structure_is_by_analogy": true}, {"formula": "Nb3Ir", "space_group": "Pm-3n", "share_of_atoms": 0.25, "formation_energy_eV_per_atom": -0.487, "structure_is_from": "the Materials Project"}, {"formula": "Nb3Au2", "space_group": "I4/mmm", "share_of_atoms": 0.221, "formation_energy_eV_per_atom": -0.193, "structure_is_from": "the Materials Project"}], "energy_above_that_mixture_meV_per_atom": 5}, "structure": {"cell": {"a": 5.194, "b": 5.2, "c": 10.41}, "sites": [["Nb", "2i", 0.2554, 0, 0], ["Nb", "2j", 0.2503, 0, 0.5], ["Nb", "2r", 0, 0.5, 0.1208], ["Nb", "2r", 0, 0.5, 0.3738], ["Nb", "4v", 0.5, 0.254, 0.246], ["Ir", "1f", 0.5, 0.5, 0], ["Au", "1h", 0.5, 0.5, 0.5], ["Au", "2q", 0, 0, 0.2491]], "relaxed_in": "r²SCAN", "before_relaxation": {"source": "a calculated one from the Materials Project", "space_group": "Pmmm", "cell": {"a": 5.223, "b": 5.239, "c": 10.49}, "sites": [["Nb", "2i", 0.2545, 0, 0], ["Nb", "2j", 0.2491, 0, 0.5], ["Nb", "2r", 0, 0.5, 0.1222], ["Nb", "2r", 0, 0.5, 0.374], ["Nb", "4v", 0.5, 0.2536, 0.2475], ["Ir", "1f", 0.5, 0.5, 0], ["Au", "1h", 0.5, 0.5, 0.5], ["Au", "2q", 0, 0, 0.2488]]}}, "notes_on_the_results": {"notes": ["No lower state came from starting with parallel or opposed spins."]}, "run_times": {"relaxation_and_ground_state": ["The learned potential PET-MAD, first guess at the structure, which DFT may not use (16 atoms): 17 s on 4 vCPUs (AMD EPYC).", "Our DFT code, r²SCAN single point, 3 runs (16 atoms): from 16 s (128 k-points, light settings) to 39 s (36 k-points, spin-polarised) on 4 vCPUs (AMD EPYC), summing to 73 s.", "Our DFT code, r²SCAN single point, 18 runs: from 13 s (16 atoms, 144 k-points, spin-polarised, light settings) to 41 s (32 atoms, 64 k-points, spin-polarised, light settings) on 16 vCPUs, summing to 5.9 min.", "Our DFT code, r²SCAN relaxation (16 atoms, 144 k-points, 5 steps): 15 s on 16 vCPUs (AMD EPYC).", "Our DFT code, r²SCAN single point with band energies (16 atoms, 180 k-points, bands at 170 k-points): 25 s on 16 vCPUs (AMD EPYC).", "Our DFT code, r²SCAN single point with density of states (16 atoms, 64 k-points, 512-point k-mesh for the density of states): 13 s on 16 vCPUs (AMD EPYC).", "Our DFT code, r²SCAN+SOC single point with density of states (16 atoms, 64 k-points, 512-point k-mesh for the density of states): 45 s on 16 vCPUs (AMD EPYC).", "Together these used 2.1 vCPU-hours."]}}